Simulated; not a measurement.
{"formula": "SnNb(PO4)3", "space_group": "R3c", "property": "spin–orbit splittings at the band edges", "method": {"name": "r²SCAN with spin–orbit coupling", "program": "dft", "known_error": "In our tests on 11 semiconductors with no atom heavier than tellurium, r²SCAN's split-off energies were typically 5% under the measured ones (in Carrier and Wei, arXiv:cond-mat/0403409), while its gaps are usually too narrow, and its spin splittings have had only one test against measurement (Sakano et al., arXiv:1205.3005)."}, "notes": ["The bands, and so the gap, were made self-consistent with spin–orbit coupling, with no atom moved.", "Coordinates of k are in the reciprocal axes of the conventional cell.", "The remaining notes are on the crystal's structure and ground state.", "In a wide-gap oxide of Ti, V, Nb, Ta, Mo or W, the gap in r²SCAN is typically 0 to 15% below the measured edge of absorption, by our tests."], "structure": {"cell": {"a": 8.679, "c": 22.461}, "sites": [["Sn", "6a", 0, 0, -0.0006], ["Nb", "6a", 0, 0, 0.2125], ["P", "18b", 0.0028, 0.2862, 0.1044], ["O", "18b", 0.0368, 0.2013, 0.7609], ["O", "18b", 0.0392, 0.209, 0.0493], ["O", "18b", 0.1575, 0.4716, 0.1132], ["O", "18b", 0.1666, 0.4689, 0.8259]], "relaxed_in": "r²SCAN", "starting_structure": "a calculated one from the Materials Project"}, "values": {"r²SCAN_gap_without_the_coupling_eV": 3.6, "r²SCAN_gap_with_the_coupling_eV": 3.59, "valence_top_at": "Γ", "conduction_bottom_at": "zone-boundary point k = (0, 0.5, 1)", "valence_spin_splitting_meV": 0, "valence_spin_splitting_coefficient_α_eV_Å": "under 0.05", "conduction_spin_splitting_meV": 0, "conduction_spin_splitting_coefficient_α_eV_Å": "under 0.05"}, "ground_state": {"method": "r²SCAN", "program": "dft", "energy_above_hull_meV_per_atom": 0, "magnetic_order": "none"}, "notes_on_the_results": {"notes": ["Without the coupling, neither edge is a threefold level that lies clear of the other bands, so no split-off energy is given.", "Spins at the valence edge: the band's two branches lie within 1 meV of each other. Near Γ they have no splitting that is linear in k, or one with a coefficient under 0.05 eV Å. The fit gives about 0.016, which is too small to be resolved here.", "Spins at the conduction edge: the band's two branches lie within 1 meV of each other. Near the zone-boundary point k = (0, 0.5, 1) they have no splitting that is linear in k, or one with a coefficient under 0.05 eV Å. The fit gives about 0.023, which is too small to be resolved here."]}, "run_times": {"this_property": ["r²SCAN+SOC single point with band energies (34 atoms, 25 k-points, with a search for the band edges over many further k-points): 84 s on 16 vCPUs (AMD EPYC)."]}}